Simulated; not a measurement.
{"formula": "Zr3GeO8", "space_group": "I-42m", "property": "core-level binding energy in X-ray photoemission", "of": {"line": "Zr 3d5/2"}, "method": {"name": "HSE06 without the valence electrons' spin–orbit coupling, with a core electron taken out of one atom in a supercell of 96 atoms, and the valence electrons relaxed (ΔSCF)", "program": "dft", "known_error": "In our tests without moments, this calculation in HSE06 put 15 measured lines of elements past Ti too low by 0.4 to 2.8 eV, so only differences between one element's crystals should be set against measurements."}, "notes": ["The hole leaves the supercell charged. The DFT code adds 0.42 eV for its periodic images, with the electrons' permittivity of 4.5 to 4.9 that it gives in r²SCAN.", "Counted from the valence band's top, an energy tells as much of that top as of the atom's charge, and a spectrum that is counted from the Fermi level would lie higher.", "The sites of Zr are numbered as the structure lists them, and a value without a site is the mean over its atoms.", "The energies are the calculation's own, with no measured line to set their scale. In the supercell, the DFT code's search for a lower state of the electrons was off. Satellites, vibrations and surfaces are left out.", "The remaining notes are on the crystal's structure and ground state.", "The gap in r²SCAN is typically 20 to 30% too narrow, by our tests."], "values": {"binding_energy_from_the_valence_band_top_eV": 178.13, "binding_energy_from_the_valence_band_top_by_site_eV": {"Zr1": 178.41, "Zr2": 178.0}, "counted_from": "the valence band's top"}, "structure": {"cell": {"a": 5.015, "c": 10.493}, "sites": [["Zr", "2a", 0, 0, 0], ["Zr", "4d", 0, 0.5, 0.25], ["Ge", "2b", 0, 0, 0.5], ["O", "8i", 0.1961, 0.1961, 0.1598], ["O", "8i", 0.2132, 0.2132, 0.4113]], "relaxed_in": "r²SCAN", "starting_structure": "a measured one from the Crystallography Open Database"}, "ground_state": {"method": "r²SCAN", "program": "dft", "energy_above_hull_meV_per_atom": 2, "magnetic_order": "none"}, "notes_on_the_results": {"notes": ["The same calculation in plain r²SCAN gives a mean of 180.01 eV. Part of that difference is the core's own, and alike in all of the element's crystals."]}, "run_times": {"this_property": ["HSE06 single point (12 atoms, 72 k-points): 16 s on 16 vCPUs (AMD EPYC).", "r²SCAN DFPT permittivity and Born charges with their ground state (12 atoms, 75 k-points, 75-point k-mesh for the density and further k-points of its own for the field's response): 16 s on 4 vCPUs (AMD EPYC).", "pydefect, image-charge correction: 2 s on 4 vCPUs (AMD EPYC).", "HSE06 ΔSCF core-level binding energy from a ground state and a spin-polarised core-hole run, 2 runs (96 atoms, 9 k-points): 16 to 18 min each on 32 vCPUs (AMD EPYC).", "r²SCAN single point (12 atoms, 72 k-points): 8 s on 4 vCPUs (AMD EPYC).", "r²SCAN ΔSCF core-level binding energy from a ground state and a spin-polarised core-hole run, 2 runs (96 atoms, 9 k-points): 92 s each on 16 vCPUs (AMD EPYC).", "Together these used 19 vCPU-hours."]}}